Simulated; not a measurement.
{"step": "H in the O vacancy → the vacancy + H on a nearby anion, in a cell of charge +1", "site": "a vacancy of O", "place": "1.5 Å into the amorphous SiO₂ from interface 1, amorphous HfO₂ under amorphous SiO₂", "stack": "amorphous HfO₂ on amorphous SiO₂", "series": ["the reactions of one O vacancy (at O44, a vacancy of O) in a stack of amorphous HfO₂ on amorphous SiO₂, by the reagent", "the step H in the O vacancy → the vacancy + H on a nearby anion, in a cell of charge +1, at the O vacancy of amorphous SiO₂ in a stack of amorphous HfO₂ on amorphous SiO₂, by its depth at interface 1, amorphous HfO₂ under amorphous SiO₂", "H in the O vacancy → the vacancy + H on a nearby anion, in a cell of charge +1, at the vacancy that O44 leaves in a stack of amorphous HfO₂ on amorphous SiO₂, and in stacks of the same bonding, by the share of Zr among Hf and Zr"], "model": "The clean cell has 225 atoms and is 11.0 × 11.0 Å in the plane. It repeats 12 Å of amorphous HfO₂ and 12 Å of amorphous SiO₂, with no vacuum. The periodic stack has 12 Å of amorphous HfO₂ and 12 Å of amorphous SiO₂, with two abrupt interfaces and no hydrogen. Both glasses were melted and quenched together, with walls to keep their cations from mixing, on the learned potential NEP89, and then annealed on the learned potential PET-MAD, while a restraint kept the layers from polarising along the normal. This one was chosen from 12 that r²SCAN relaxed, by their energies, gaps, built-in fields and odd coordinations. r²SCAN aged it by keeping whichever of 441 local disturbances lowered it, and relaxed its atoms and its period at a fixed area. It is one model of many possible local structures.", "method": "Plane-wave PAW DFT in our DFT code, with waves that fade out about a cutoff of 510 eV and end at 561, the one k-point (¼, ¼, ¼) and 0.01 eV of Gaussian smearing. A model of springs sketched routes for this step, with its possible partners and the sides from which they meet. A learned potential followed those, and proposed 4 routes. The meta-GGA r²SCAN took a single point at each one's top, and relaxed the ends of each, with all atoms free in a fixed lattice. It ran a climbing-image nudged elastic band of five inner images on 1 of them. The screened hybrid HSE06 then relaxed that route's ends and band again. The values in the double range-separated hybrid HISS are single points on HSE06's structures. A charge's periodic images are removed by this study's own solution of Komsa and Pasquarello's model for layered dielectrics. A band edge is the bulk's in the same functional, lined up by the potential in its layer. Every functional's start, top and end were solved with a search for lower electronic states. This is one step at one site of one model, and another mechanism can be lower. The energies have no vibrations, tunnelling or temperature.", "known_errors": "Against 10 measured activation energies of H₂'s reaction with dangling bonds and of the H's loss, with zero-point terms, HSE06 was 0.35 eV off on average (16% of their size). That missed our marks, but beat predicting no change between like cases. The others' mean misses were: HISS 0.36 eV (17%), r²SCAN 0.39 eV (18%). At the Si and Ge of a channel, its barriers counted from H₂ in the gas were on average 0.33 eV too low (21%), and its energies to free an H atom 0.48 eV too high (18%). Some of the measured barriers count from H₂ dissolved in the oxide, which could move that first error by 0.1 eV (6%) either way. Those are all in Si, SiGe, SiC or SiO₂, and no other material's, passivant's or step's energy was checked. In 162 cases drawn at random, a wider search from another seed found a top over 0.1 eV lower in r²SCAN for 11, by up to 1.05 eV (65% of its barrier). In 124 cases, VASP's r²SCAN barrier on the same structures differed by 0.01 eV on average (0.9%).", "notes": ["In HSE06 an atom over 5 Å away moves by over 0.4 Å between the ends, so the energies may include a change in the stack itself.", "In r²SCAN the path passes a well of at least 0.23 eV, so it is more than one step, and only one of its tops was climbed.", "The two paths differ in whether Hf40–O207 changes, so some of the functionals' spread may come from that."], "conventions": "The reaction energy is the end's less the start's. Each is this route's own local minimum, with the reactants or the products side by side, and their lowest form can lie well under it. Atoms keep their numbers in the clean stack, but for added ones and the site's own H, which follow those, and z runs across the layers. Each near atom is given in one periodic image, so a bond may cross the cell's edge. An IAO charge is an atom's charge in our DFT code's intrinsic atomic orbitals. This thin cell's gap is wider than the bulk's, so it can hold a carrier on atoms that it would leave in a thick layer.", "bonds_in_HSE06": {"broken": ["Hf36–H226", "Si154–H226"], "formed": ["Hf40–O207", "O162–H226"]}, "barrier_eV": {"HSE06": 2.5, "HISS": 2.74, "r²SCAN": 2.55}, "reverse_barrier_eV": {"HSE06": 0.47, "HISS": 0.52, "r²SCAN": 0.45}, "reaction_energy_eV": {"HSE06": 2.03, "HISS": 2.22, "r²SCAN": 2.1}, "agreement_of_the_functionals": {"spread_of_the_barrier": "0.24 eV, or 10% of HSE06's barrier", "all_give_the_reaction_energy_one_sign": true}, "paths": {"HSE06": {"distance_along_it_angstrom": [0.0, 1.25, 2.52, 3.87, 4.89, 6.24, 7.18], "uncorrected_energy_eV": [0.0, 1.31, 1.63, 1.53, 1.63, 2.52, 2.04], "lengths_angstrom": {"Hf36–H226": [2.26, 2.06, 2.54, 2.6, 2.56, 2.2, 2.66], "Hf40–O207": [3.0, 3.12, 2.93, 2.63, 2.52, 2.43, 2.39], "Si154–H226": [1.5, 1.65, 2.65, 2.56, 2.61, 2.3, 2.29], "O162–H226": [2.45, 2.4, 3.12, 2.87, 2.49, 1.22, 0.97]}}, "r²SCAN": {"distance_along_it_angstrom": [0.0, 1.14, 2.3, 3.72, 4.8, 5.99, 6.93], "uncorrected_energy_eV": [0.0, 0.76, 1.87, 1.64, 1.77, 2.57, 2.11], "lengths_angstrom": {"Hf36–H226": [2.24, 2.09, 2.32, 2.61, 2.55, 2.21, 2.66], "Si154–H226": [1.5, 1.51, 2.35, 2.61, 2.65, 2.31, 2.3], "O162–H226": [2.43, 2.33, 2.84, 2.92, 2.39, 1.23, 0.98]}}}, "hydrogen's_vibrations_in_r²SCAN": {"moving_atoms_with_all_others_held": ["H226"], "harmonic_modes_per_cm": {"start": [912, 1098, 2076], "top": ["1160i", 1259, 1621], "end": [695, 1014, 3509]}, "zero_point_energy_to_add_eV": {"barrier": {"H": -0.075, "D": -0.053}, "reverse_barrier": {"H": -0.145, "D": -0.103}, "reaction_energy": {"H": 0.07, "D": 0.05}}}, "rates": {"about": "Estimates as (kT/h) exp(−barrier/kT), with any zero-point term above, and with no entropy or tunnelling. They are for atoms that already lie as at that end, so the supply of a reactant isn't in them. A barrier under 0.15 eV has none, nor has a path with no top between its ends, or an end that is held or that lies over a dip. The isotope ratio is from the harmonic partition functions of the modes above. An error of 0.1 eV is a factor of 18 at 125 °C, and of 6 at 400 °C.", "forward at 125 °C": {"log10_per_second": {"HSE06": -17.8, "HISS": -20.8, "r²SCAN": -18.4}, "spread_in_decades": 3.0, "rate_over_that_with_D_for_every_moving_H": 2.0}, "forward at 400 °C": {"log10_per_second": {"HSE06": -5.0, "HISS": -6.8, "r²SCAN": -5.4}, "spread_in_decades": 1.8, "rate_over_that_with_D_for_every_moving_H": 1.7}, "reverse at 125 °C": {"log10_per_second": {"HSE06": 8.8, "HISS": 8.2, "r²SCAN": 9.1}, "spread_in_decades": 0.9, "rate_over_that_with_D_for_every_moving_H": 3.8}, "reverse at 400 °C": {"log10_per_second": {"HSE06": 10.7, "HISS": 10.3, "r²SCAN": 10.9}, "spread_in_decades": 0.6, "rate_over_that_with_D_for_every_moving_H": 2.4}}, "electrons_in_HSE06": {"gap of amorphous HfO₂, eV": 5.55, "start": {"iao_charges": {"H226": -0.18, "Si154": 1.6, "Hf36": 1.52, "O162": -0.86}}, "top": {"iao_charges": {"H226": 0.38, "Si154": 1.08, "Hf36": 1.43, "O162": -0.81}, "localised orbitals over the valence edge of amorphous HfO₂": [{"eV": 1.4, "spin": "both", "filling": 1.0, "largest_shares": {"Si154": 0.47, "Hf36": 0.15, "O162": 0.08}}]}, "end": {"iao_charges": {"H226": 0.41, "Si154": 1.07, "Hf36": 1.42, "O162": -0.76}, "localised orbitals over the valence edge of amorphous HfO₂": [{"eV": 1.07, "spin": "both", "filling": 1.0, "largest_shares": {"Si154": 0.48, "Hf36": 0.13}}]}}, "ends_in_HSE06": {"start": [{"atom": "H226", "bonds_angstrom": {"Si154": 1.495, "Hf36": 2.262}, "bond_angles_degrees": [97.0]}, {"atom": "Si154", "bonds_angstrom": {"H226": 1.495, "O206": 1.573, "O197": 1.585, "O162": 1.631}, "bond_angles_degrees": [102.9, 104.2, 109.7, 113.0, 113.1, 113.4]}, {"atom": "Hf36", "bonds_angstrom": {"O210": 1.923, "O207": 2.014, "O177": 2.023, "O114": 2.051, "O162": 2.236, "H226": 2.262}}, {"atom": "O162", "bonds_angstrom": {"Si154": 1.631, "Hf24": 2.134, "Hf36": 2.236}, "bond_angles_degrees": [94.1, 129.5, 136.2]}], "end": [{"atom": "H226", "bonds_angstrom": {"O162": 0.972}}, {"atom": "Si154", "bonds_angstrom": {"O206": 1.612, "O197": 1.628, "O162": 1.901, "Hf36": 2.707}, "bond_angles_degrees": [59.6, 95.8, 97.7, 107.3, 118.8, 129.3]}, {"atom": "Hf36", "bonds_angstrom": {"O210": 1.923, "O177": 2.013, "O114": 2.098, "O207": 2.103, "O162": 2.393, "Si154": 2.707}}, {"atom": "O162", "bonds_angstrom": {"H226": 0.972, "Si154": 1.901, "Hf24": 2.257, "Hf36": 2.393}, "bond_angles_degrees": [77.2, 94.9, 96.5, 100.7, 136.3, 140.6]}]}, "near_atoms_in_HSE06_angstrom": {"start": {"H226": [-0.9, 0.71, 2.2], "O162": [1.05, 0.93, 0.73], "O210": [-1.61, -0.01, -0.26], "Hf36": [-0.97, 1.75, 0.19], "Si154": [0.56, 0.39, 2.19], "O206": [0.62, -1.18, 2.31], "O114": [0.12, 2.64, -1.3], "O80": [2.04, 0.34, -2.11], "Hf24": [2.93, 0.71, -0.25], "O79": [-0.41, -0.45, -2.81], "O191": [2.57, -1.37, -0.36], "O197": [1.37, 1.14, 3.33], "O207": [-0.58, 3.07, 1.66], "O164": [1.58, -3.31, 1.32], "O222": [2.71, 2.68, -0.63], "Si129": [0.94, -2.7, 2.69], "Si153": [2.85, -2.68, 0.55], "Hf40": [1.4, 4.19, -0.29], "O72": [4.11, 0.6, 1.3], "Si136": [-1.25, 3.51, 3.08], "O88": [-2.82, 3.1, 3.0], "O173": [-0.72, 2.83, 4.43], "Si151": [2.04, 0.94, 4.79], "O110": [-1.04, 0.34, 5.27], "O217": [1.82, -0.56, 5.28], "Si144": [-0.44, 1.82, 5.65]}, "top, those over 0.1 Å from the start": {"H226": [0.0, 0.0, 0.0], "O162": [0.87, 0.6, 0.62], "O210": [-1.19, -0.05, -0.39], "Hf36": [-1.17, 1.83, 0.34], "Si154": [0.14, 0.46, 2.25], "O206": [0.11, -1.15, 2.42], "O114": [-0.01, 2.62, -1.21], "O197": [1.35, 1.0, 3.2], "O207": [-0.3, 3.29, 1.47], "O164": [1.49, -3.11, 1.35], "O222": [2.59, 2.65, -0.54], "Si129": [0.79, -2.55, 2.73], "Hf40": [1.27, 4.16, -0.17], "Si136": [-1.13, 3.56, 2.9], "O88": [-2.7, 3.08, 2.65], "O173": [-0.71, 2.86, 4.27], "Si151": [2.01, 0.97, 4.68], "O217": [1.76, -0.44, 5.4], "Si144": [-0.43, 1.93, 5.55]}, "end, those over 0.1 Å from the start": {"H226": [0.68, -0.2, 0.22], "O162": [0.95, 0.63, 0.65], "O210": [-1.53, -0.04, -0.35], "Hf36": [-1.14, 1.74, 0.28], "Si154": [0.09, 0.45, 2.33], "O206": [0.09, -1.16, 2.35], "O114": [0.01, 2.58, -1.26], "O197": [1.33, 0.95, 3.26], "O207": [-0.28, 3.26, 1.45], "O164": [1.49, -3.13, 1.37], "O222": [2.61, 2.65, -0.52], "Si129": [0.77, -2.55, 2.73], "Hf40": [1.26, 4.14, -0.15], "Si136": [-1.12, 3.55, 2.86], "O88": [-2.7, 3.08, 2.65], "O173": [-0.69, 2.87, 4.24], "O110": [-0.99, 0.44, 5.23], "O217": [1.78, -0.42, 5.49], "Si144": [-0.43, 1.95, 5.54]}}, "run_times": ["r²SCAN relaxation in our DFT code (225 atoms): 109 s on 16 vCPUs (AMD EPYC).", "r²SCAN single point with a search for lower states in our DFT code, 4 runs (225 atoms): 203 to 764 s each on 16 vCPUs (AMD EPYC, Intel Xeon).", "sketches of the reaction's routes from a model of springs: 3 s on 2 vCPUs (AMD EPYC).", "searches for saddles and their ends with a learned potential, and not DFT (225 atoms): 41 s on one shared H100.", "r²SCAN single point in our DFT code, 4 runs (225 atoms): 62 to 141 s each on 16 vCPUs (AMD EPYC, Intel Xeon).", "r²SCAN relaxation of a reaction's end in our DFT code, 8 runs (225 atoms): 142 to 414 s each on 16 vCPUs (AMD EPYC, Intel Xeon 6975P-C, Intel Xeon Platinum 8375C, Intel Xeon Platinum 8488C).", "r²SCAN elastic band in our DFT code (225 atoms): 2,243 s on 16 vCPUs (AMD EPYC 9755).", "HSE06 relaxation in our DFT code (225 atoms): 633 s on 16 vCPUs (AMD EPYC).", "HSE06 single point with a search for lower states in our DFT code (225 atoms): 48 s on one H200.", "HSE06 relaxation of a reaction's end in our DFT code, 2 runs (225 atoms): 1,536 to 1,663 s each on 16 vCPUs (AMD EPYC 9755).", "HSE06 elastic band in our DFT code (225 atoms): 7,829 s on 32 vCPUs (Intel Xeon).", "HSE06 single point with a search for lower states in our DFT code, 3 runs (225 atoms): 47 to 49 s each on one H100.", "HISS single point with a search for lower states in our DFT code (225 atoms): 64 s on one H100.", "HISS single point with a search for lower states in our DFT code (225 atoms): 75 s on one H200.", "HISS single point with a search for lower states in our DFT code, 2 runs (225 atoms): 1,263 to 1,285 s each on 32 vCPUs (AMD EPYC, Intel Xeon).", "r²SCAN displacements of hydrogen in our DFT code, 3 runs (225 atoms): 313 to 347 s each on 16 vCPUs (AMD EPYC, Intel Xeon 6975P-C)."]}